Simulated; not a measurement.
{"formula": "U2Co3Ge", "space_group": "P6_3/mmc", "property": "electric field gradients and quadrupole couplings", "method": {"name": "r²SCAN", "program": "dft", "known_error": "In our tests on 74 crystals, none a known magnet or with a U, 83 quadrupole couplings lay typically 10% from the measured ones, but small ones can be far off, and in four salts with nearly degenerate d orbitals Fe's Mössbauer splittings were mostly 1.6 to 3 times too large."}, "notes": ["The gradients are for atoms at rest. Vzz is the tensor's principal value of largest size. A coupling is the size of eQVzz/h, for the isotope's tabulated quadrupole moment Q (Stone, IAEA, INDC(NDS)-0833, 2021).", "Spin–orbit coupling is left out, which can move the gradients at and beside U. In our tests it moved some heavy elements' by next to nothing, and Bi's in Bi₂Se₃ by over half.", "The gradients are those of the magnetic state, whose order, uneven filling of the orbitals or slight distortion can give a site a gradient or an asymmetry that the structure's symmetry forbids. Where it makes a site's atoms differ, the largest is given. An NQR line leaves out the hyperfine field of that order, which would split it.", "The remaining notes are on the crystal's structure and ground state.", "A partly filled 5f shell has several states in r²SCAN, and a calculation can end in one that is up to 0.1 eV per atom above the lowest, with another gap and another ranking of the magnetic orders. In our tests, r²SCAN's volumes for metals with moments on uranium ran from 4% too small to 7% too large.", "DFT can miss strong correlation in the 5f bands of uranium, so the real states at the Fermi level may be quite different.", "r²SCAN can give a metal moments that are too large, or that the real one lacks, and can choose the wrong order."], "caution": "Some of these results are doubtful; see the notes after them.", "values": {"sites": {"U": {"Vzz_1e21_V_per_m2": null}, "Co": {"Vzz_1e21_V_per_m2": -2.61, "asymmetry": 0.44, "Vzz_axis": "along c", "isotope": "59Co", "quadrupole_coupling_size_MHz": 26.5, "highest_NQR_line_MHz": 5.57}, "Ge": {"Vzz_1e21_V_per_m2": -1.62, "asymmetry": 0.0, "isotope": "73Ge", "quadrupole_coupling_size_MHz": 7.7, "highest_NQR_line_MHz": 1.28}}}, "structure": {"cell": {"a": 5.196, "c": 7.469}, "sites": [["U", "4f", "1/3", "2/3", 0.0751], ["Co", "6h", 0.8289, 0.6578, 0.25], ["Ge", "2a", 0, 0, 0]], "relaxed_in": "r²SCAN", "starting_structure": "a calculated one from the Materials Project"}, "ground_state": {"method": "r²SCAN", "program": "dft", "energy_above_hull_meV_per_atom": 0, "magnetic_order": "antiferromagnetic", "kind_of_order_is_decided_in_this_method": false}, "notes_on_the_results": {"notes": ["In 10²¹ V/m², Vzz comes out as +21.7 (asymmetry 0.00) at U. That isn't given as a value, since the f shell may be partly filled, and this calculation can't be relied on for which of its orbitals are filled.", "By Löwdin's projections, Co's d orbitals hold 7.84 electrons, and dxy + dx²−y² − (dxz + dyz)/2 − dz² is −0.11, with z along the axis of Vzz. These counts move charge from anions to cations, so they compare only between sites with like neighbours, and to about 0.03 electron. A positive imbalance makes Vzz more positive, but uneven p orbitals, which aren't counted, often outweigh it.", "At Ge, a coarser mesh of k-points may change the gradient by up to a quarter, or by 0.04 × 10²¹ V/m² where it is small.", "The remaining notes are on the crystal's structure and ground state.", "The ground state's moments on uranium are the spins alone, without the orbital moments that spin–orbit coupling brings. The real moments on uranium, and their order, may be quite different, and in many such metals they vanish.", "The magnetic order is undecided, since the lowest states are too close to rank with confidence.", "Against the structure on which the magnetic orders were first compared, the lowest one's relaxation strains the crystal by up to 1.1% and shifts atoms by up to 0.08 Å."]}, "run_times": {"this_property": ["r²SCAN single point with electric field gradients, 2 runs (12 atoms, spin-polarised): 2.2 min (700 k-points) and 3.0 min (1,296 k-points) on 16 vCPUs (AMD EPYC).", "r²SCAN single point (12 atoms, 700 k-points, spin-polarised): 99 s on 16 vCPUs (AMD EPYC).", "Together these used 1.8 vCPU-hours."]}}